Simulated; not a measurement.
{"formula": "SrCrO3", "space_group": "P4/mbm", "property": "magnetic ground state among collinear orders", "method": {"name": "r²SCAN+U (U = 1 eV on Cr)", "program": "dft", "known_error": "On oxides and halides with a U in our tests, it told rightly whether a magnet has a net moment or is an antiferromagnet in 158 of 184, missed measured ordered moments by 0.3 μB on average, and gave an order to 10 of 11 that really have none. Its competing phases and elements may have used any of our builds. Put on one zero, their energies agreed within 0.13 meV per atom in nine of ten, but about one magnetic run in fifty ended in another state."}, "notes": ["The moments are spins alone, and a site's is that within a sphere whose radius is about 0.4 of its atom's shortest bond."], "caution": "Some of these results are doubtful; see the notes after them.", "values": {"magnetic_order": "antiferromagnetic", "kind_of_order_is_decided_in_this_method": true, "net_moment_μB_per_formula_unit": 0.0, "site_moments_μB": {"Cr": [1.62, -1.62]}, "list_of_orders": [{"order": "the ground state's order (spins opposed in all of the Cr–Cr pairs at 3.81 Å, all at 3.84 Å and none at 5.43 Å)", "energy_meV_per_magnetic_atom": -78}, {"order": "spins opposed in all of the Cr–Cr pairs at 3.81 Å, half at 3.84 Å and all at 5.43 Å", "energy_meV_per_magnetic_atom": -65}, {"order": "spins opposed in all of the Cr–Cr pairs at 3.81 Å, half at 3.84 Å and half at 5.43 Å", "energy_meV_per_magnetic_atom": -64}, {"order": "spins opposed in half of the Cr–Cr pairs at 3.81 Å, all at 3.84 Å and none at 5.43 Å", "energy_meV_per_magnetic_atom": -46}, {"order": "parallel spins", "energy_meV_per_magnetic_atom": 0}]}, "structure": {"cell": {"a": 5.439, "c": 3.775}, "sites": [["Sr", "2a", 0, 0, 0], ["Cr", "2c", 0, 0.5, 0.5], ["O", "2d", 0, 0.5, 0], ["O", "4h", 0.2437, 0.7437, 0.5]], "relaxed_in": "r²SCAN+U (U = 1 eV on Cr)", "starting_structure": "a calculated one from the Open Quantum Materials Database"}, "ground_state": {"method": "r²SCAN+U", "program": "dft", "energy_above_hull_meV_per_atom": 31}, "notes_on_the_results": {"notes": ["By their coarse meshes of k-points, the list's energies can be several meV off.", "The crystal's structure is within 0.1 Å of space group Pm-3m.", "The crystal's relaxation began in space group Pnma with 20 atoms in the primitive cell, and ended within 0.03 Å of the higher symmetry of space group P4/mbm.", "Spins are opposed in all of the Cr–Cr pairs at 3.77 Å and in all at 3.85 Å. The pairs that O bridges at over 140° are Cr–O–Cr at 3.77 Å (180°) and 3.85 Å (180°), all opposed.", "This is the lowest state found from 23 collinear starts. The list's distances and energies, per Cr, are from rougher runs with fewer k-points, on the structure relaxed from parallel spins. With the two compared states relaxed and with the full k-points, this state lies 83 meV per Cr below parallel spins. The list leaves out further states, from −43 up. In the list, the state at 0 is a metal.", "The electrons with a U may settle in several states, and this is the lowest that a search found in this cell.", "In our tests on oxides of tetravalent or pentavalent Cr, so narrow a gap in r²SCAN with a U was typically a quarter of HSE06's. So it may be several times too narrow, though the only one that we could set against measurement was too wide."]}}